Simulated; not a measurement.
{"formula": "TiMnCo", "space_group": "Imma", "property": "Bader charges", "method": {"name": "r²SCAN, with Bader's analysis of the density", "program": "our DFT code", "known_error": "In our tests on over 100 crystals, our DFT code's and VASP's mean charges of an element differed by 0.01 e in the median, and by about 0.3 e at most, in perchlorates, where our DFT code's match a calculation with all the electrons."}, "notes": ["A Bader charge is not an oxidation state: in a salt it's usually smaller, and in an alloy it also counts how the atoms share the space.", "Our own script averages the atoms' charges, and gives any maximum of the density on a bond between two like atoms of a non-metal or metalloid to those atoms.", "Electrons between the atoms, as in an electride, count as an atom's unless the density has a maximum there.", "The remaining notes are on the crystal's structure and ground state.", "r²SCAN puts the magnetic metals Cr, Fe and Co too low in energy beside many of their compounds, so one that has been made can seem unstable, most of all where that element is among its competing phases.", "r²SCAN can give a metal moments that are too large, or that the real one lacks, and can choose the wrong order."], "structure": {"cell": {"a": 5.088, "b": 4.806, "c": 6.641}, "sites": [["Ti", "4e", 0, 0.25, 0.6335], ["Mn", "4c", 0.25, 0.25, 0.25], ["Co", "4a", 0, 0, 0]], "relaxed_in": "r²SCAN", "starting_structure": "a calculated one from the Alexandria database"}, "values": {"mean_charges_e": {"Ti": 1.22, "Mn": -0.32, "Co": -0.9}, "mean_basin_volumes_Å3": {"Ti": 11.3, "Mn": 14.3, "Co": 15.0}}, "ground_state": {"method": "r²SCAN", "program": "our DFT code", "energy_above_hull_meV_per_atom": 53, "magnetic_order": "ferrimagnetic"}, "run_times": {"this_property": ["Our DFT code, r²SCAN single point with Bader charges (6 atoms, 10×10×10 k-mesh, spin-polarised): 83 s on 4 vCPUs (AMD EPYC)."]}}